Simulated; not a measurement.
{"formula": "Ca2TiSnSi2O10", "space_group": "P-1", "property": "point defect", "of": {"defect": "P on Si's site"}, "method": {"name": "HSE06 supercell at one k-point, with the atoms held where r²SCAN left them after a search in PBEsol, and corrected for its size", "program": "VASP 6.6.1, with our DFT code for the band gap and the permittivities, and pydefect 0.10.1 for the correction"}, "notes": ["Charges from +1 to −1 were calculated, in a supercell of 80 atoms whose images lie 10.1 Å apart. There, at one mean-value k-point, away from Γ, VASP relaxed eleven defect structures with PBEsol, and then, with r²SCAN, the best at each charge that the defect held. A relaxation stops, often at its first step in the second functional, once it is predicted to gain under 4 meV more in the first or 8 meV in the second, and that gain is counted. One that runs out of steps may have up to 50 meV left. The size correction (after Kumagai and Oba) uses a static permittivity of 11 to 21 by axis.", "Only the nearest neighbours are listed, so longer bonds may be left out.", "In such a compound of Ti, HSE06's gap may be too wide as well as too narrow, and the levels' depths err with it.", "The remaining notes are on the crystal's structure and ground state.", "In a wide-gap oxide of Ti, V, Nb, Ta, Mo or W, the gap in r²SCAN is typically 0 to 15% below the measured edge of absorption, by our tests."], "values": {"host_band_gap_eV": 5.05, "stable_charges": [1, 0], "further_charges_may_be_stable": true, "transition_levels": [{"charges": "+1/0", "above_valence_band_eV": 4.05, "below_conduction_band_eV": 0.99}]}, "structure": {"cell": {"a": 5.462, "b": 5.534, "c": 7.132, "alpha": 104.47, "beta": 103.35, "gamma": 106.02}, "sites": [["Ca", "2i", 0.3334, 0.6666, 0.2245], ["Ti", "1a", 0, 0, 0], ["Sn", "1b", 0, 0, 0.5], ["Si", "2i", 0.3211, 0.6837, 0.7513], ["O", "2i", 0.0799, 0.9243, 0.2405], ["O", "2i", 0.1001, 0.6843, 0.8735], ["O", "2i", 0.2682, 0.3871, 0.5994], ["O", "2i", 0.3222, 0.8879, 0.6206], ["O", "2i", 0.386, 0.2418, 0.0783]], "relaxed_in": "r²SCAN", "starting_structure": "a calculated one from the Materials Project"}, "ground_state": {"method": "r²SCAN", "program": "our DFT code", "energy_above_hull_meV_per_atom": 1, "magnetic_order": "none"}, "notes_on_the_results": {"notes": ["VASP then ran HSE06 on two of the defect's structures and on the perfect cell, with the atoms held. Those are the states that were stable in r²SCAN or might become so, and the hybrid hasn't tested any other charge. The valence-band top is the perfect cell's highest level, moved by r²SCAN's step from its k-point to the true top, and the gap of 5.0 eV is HSE06's by our DFT code. These values leave out spin–orbit coupling, which hardly changes the ground state's gap.", "As the Fermi level rises through the gap, the defect's charge goes from +1 to 0. (+1/0) lies 4.05 eV above the valence-band top and 0.99 eV below the conduction-band bottom. No negative state was found to be stable in the gap (but no starting structure put a second electron into the first one's distortion).", "Counting from the valence-band top, the study from r²SCAN's energies, in the same gap, has (+1/0) at 3.83 eV. That study's energy at a charge of 0 isn't plain r²SCAN's, whose self-interaction tends to spread a carrier. The trapped electron's energy is taken from its orbital, as calculated in the same structure without that carrier.", "At a charge of +1, it has 4 O at 1.55 Å, where Si had 4 O at 1.64 Å. At a charge of 0, with one unpaired electron and 94% of the atoms' spin on one Ti, it has 4 O at 1.54 Å, where Si had 4 O at 1.64 Å.", "With self-interaction taken out, the study in r²SCAN traps an electron 1.22 eV from the conduction-band bottom, at a charge of 0. Methods can differ by half an eV or more on such a carrier, even on one structure."], "on_the_method": {"known_error": "Twenty donors' levels were 0.13 eV from measured ones on average, but the eight deeper than 0.1 eV were 0.3 off and the worst 1.2."}}, "run_times": {"this_property": ["Our DFT code, r²SCAN single point (16 atoms, 60 k-points): 14 s on 4 vCPUs (Intel Xeon).", "Our DFT code, HSE06 single point with band energies (16 atoms, 36 k-points, bands at 6 k-points): 74 s on 16 vCPUs (AMD EPYC).", "Our DFT code, r²SCAN single point with band energies (16 atoms, 120 k-points, bands at 4 k-points): 10 s on 16 vCPUs (AMD EPYC).", "Our DFT code, r²SCAN DFPT Γ-point phonons, permittivity and Born charges with their ground state (16 atoms, 60 k-points, further k-points of its own for the field's response): 32 s on 16 vCPUs (AMD EPYC).", "pydefect, finite-size charge corrections, 16 runs: 2 to 3 s each on 4 vCPUs (AMD EPYC), summing to 38 s.", "Its runs, timed or not, include those on the perfect crystal, and the semilocal search for the defect's structures."]}}